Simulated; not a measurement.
{"formula": "Cs2PdH6", "space_group": "Fm-3m", "property": "electric field gradients and quadrupole couplings", "method": {"name": "r²SCAN", "program": "dft", "known_error": "In our tests on 74 crystals, 83 quadrupole couplings of various elements lay typically 10% from the measured ones, and within 25% four times in five, though small ones can be far off."}, "notes": ["The gradients are for atoms at rest. Vzz is the tensor's principal value of largest size. A coupling is the size of eQVzz/h, for the isotope's tabulated quadrupole moment Q (Stone, IAEA, INDC(NDS)-0833, 2021).", "Our tests had no ²H.", "The remaining notes are on the crystal's structure and ground state.", "The gap in r²SCAN is typically 20 to 30% too narrow, by our tests."], "structure": {"cell": {"a": 8.999}, "sites": [["Cs", "8c", 0.25, 0.25, 0.25], ["Pd", "4a", 0, 0, 0], ["H", "24e", 0.1811, 0, 0]], "relaxed_in": "r²SCAN", "starting_structure": "a calculated one, made by putting other elements into a structure from the Materials Project or the Crystallography Open Database and relaxing it with the learned potential PET-OMat"}, "values": {"sites": {"Cs": {"Vzz_1e21_V_per_m2": 0.0}, "Pd": {"Vzz_1e21_V_per_m2": 0.0}, "H": {"Vzz_1e21_V_per_m2": 1.09, "asymmetry": 0.0, "Vzz_axis": "along ⟨100⟩ (towards a neighbouring Pd)", "isotope": "2H", "quadrupole_coupling_size_MHz": 0.076, "highest_NQR_line_MHz": 0.057}}}, "ground_state": {"method": "r²SCAN", "program": "dft", "energy_above_hull_meV_per_atom": 0, "magnetic_order": "none"}, "notes_on_the_results": {"notes": ["Among the atoms of H, Vzz lies along 3 different directions."]}, "run_times": {"this_property": ["r²SCAN single point with electric field gradients (9 atoms, 6×6×6 k-mesh): 5 s on 4 vCPUs (Intel Xeon)."]}}